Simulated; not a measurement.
{"formula": "Y2Fe3Ge5", "space_group": "Ibam", "property": "magnetic moments under pressure", "method": {"name": "r²SCAN, from cells of slightly less and more volume with the shape and atoms relaxed, at 0 K", "program": "dft", "known_error": "In our tests of r²SCAN on three strongly magnetic metals, the net moment's fall with pressure was within 12% of the measured one in two of them, but three times too small in YFe₂, and in 29 crystals whose d ln m/d ln V was 1 or more, another meta-GGA found no magnetic order in half, and typically differed by a factor of two in the rest."}, "notes": ["The remaining notes are on the crystal's structure and ground state.", "r²SCAN puts the magnetic metals Cr, Fe and Co too low in energy beside many of their compounds, so one that has been made can seem unstable, most of all where that element is among its competing phases.", "r²SCAN can give a metal moments that are too large, or that the real one lacks, and can choose the wrong order."], "caution": "Some of these results are doubtful; see the notes after them.", "values": {"log_moment_slope_with_log_volume": 2.03, "hydrostatic_bulk_modulus_GPa": 97.0}, "structure": {"cell": {"a": 9.655, "b": 12.179, "c": 5.653}, "sites": [["Y", "8j", 0.2337, 0.3617, 0], ["Fe", "4a", 0, 0, 0.25], ["Fe", "8j", 0.0873, 0.6428, 0], ["Ge", "4b", 0.5, 0, 0.25], ["Ge", "8g", 0, 0.2149, 0.25], ["Ge", "8j", 0.1787, 0.0945, 0]], "relaxed_in": "r²SCAN", "starting_structure": "a calculated one from the Alexandria database"}, "ground_state": {"method": "r²SCAN", "program": "dft", "energy_above_hull_meV_per_atom": 63, "magnetic_order": "antiferromagnetic"}, "notes_on_the_results": {"notes": ["With 2% less and more volume (steps of 0.02 in ln V), and the shape and atoms relaxed, in the same magnetic order, the pressure changes by +2.18 and −1.70 GPa, which is a bulk modulus of 97.0 GPa. Each 1% of volume changes a by 0.35%, b by 0.30% and c by 0.35%.", "The integral of the spin density's size, which is 0.76 μB per atom, changes by −3.51% when squeezed and by +4.61% when stretched, so d ln m/d ln V is 2.03.", "Its elastic constants didn't settle whether the structure is mechanically stable, and these results are for it with its symmetry kept.", "The remaining notes are on the crystal's structure and ground state.", "In its magnetic order, a distortion strains the crystal by up to 0.7% and shifts atoms by up to 0.10 Å, which is averaged out in the structure that is given."]}, "run_times": {"this_property": ["r²SCAN relaxation in a fixed cell, 9 runs (40 atoms, 150 k-points, spin-polarised): from 5.5 min (3 steps) to 19 min (11 steps) on 16 vCPUs (Intel Xeon), summing to 1.7 h."]}}